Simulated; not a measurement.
{"formula": "Mg2SnSiP4", "space_group": "I-4", "property": "point defect", "of": {"defect": "Sn vacancy"}, "method": {"name": "HSE06 supercell at one k-point, with the atoms held where r²SCAN left them after a search in PBEsol, and corrected for its size", "program": "VASP 6.6.1, with our DFT code for the band gap and the permittivities, and pydefect 0.10.1 for the correction", "known_error": "This sort of defect wasn't checked systematically, but donors' levels deeper than 0.1 eV were 0.3 eV from measured ones on average, and anion vacancies' 0.5 eV."}, "notes": ["Charges from +4 to −4 were calculated, in a supercell of 48 atoms whose images lie 10.7 Å apart. There, at one mean-value k-point, away from Γ, VASP relaxed 58 defect structures with PBEsol, and then, with r²SCAN, the best at each charge that the defect held. A relaxation stops, often at its first step in the second functional, once it is predicted to gain under 4 meV more in the first or 8 meV in the second, and that gain is counted. One that runs out of steps may have up to 50 meV left. The size correction (after Kumagai and Oba) uses a static permittivity of 10.3 to 10.9 by axis.", "The remaining notes are on the crystal's structure and ground state.", "The gap in r²SCAN is typically 20 to 30% too narrow, by our tests."], "caution": "Some of these results are doubtful; see the notes after them.", "values": {"host_band_gap_eV": 2.34, "stable_charges": [2, 1, 0, -2, -3, -4], "further_charges_may_be_stable": true, "transition_levels": [{"charges": "+2/+1", "above_valence_band_eV": 1.05, "below_conduction_band_eV": 1.3}, {"charges": "+1/0", "above_valence_band_eV": 1.09, "below_conduction_band_eV": 1.26}, {"charges": "0/-2", "above_valence_band_eV": 2.14, "below_conduction_band_eV": 0.2}, {"charges": "-2/-3", "above_valence_band_eV": 2.29, "below_conduction_band_eV": 0.05}, {"charges": "-3/-4", "above_valence_band_eV": 2.3, "below_conduction_band_eV": 0.05}]}, "structure": {"cell": {"a": 5.8, "c": 10.888}, "sites": [["Mg", "2a", 0, 0, 0], ["Mg", "2c", 0, 0.5, 0.25], ["Sn", "2b", 0, 0, 0.5], ["Si", "2d", 0, 0.5, 0.75], ["P", "8g", 0.2287, 0.273, 0.8661]], "relaxed_in": "r²SCAN", "starting_structure": "a calculated one from the Open Quantum Materials Database"}, "ground_state": {"method": "r²SCAN", "program": "our DFT code", "energy_above_hull_meV_per_atom": 4, "magnetic_order": "none"}, "notes_on_the_results": {"notes": ["VASP then ran HSE06 on eight of the defect's structures and on the perfect cell, with the atoms held. Those are the states that were stable in r²SCAN or might become so, and the hybrid hasn't tested any other charge. The valence-band top is the perfect cell's highest level, moved by r²SCAN's step from its k-point to the true top, and the gap of 2.3 eV is HSE06's by our DFT code. These values leave out spin–orbit coupling, which hardly changes the ground state's gap.", "As the Fermi level rises through the gap, the defect's charge goes from +2 to +1, then 0, then −2, then −3, then −4. (+2/+1) lies 1.05 eV above the valence-band top and 1.30 eV below the conduction-band bottom. (+1/0) lies 1.09 eV above the valence-band top and 1.26 eV below the conduction-band bottom. (0/−2) lies 2.14 eV above the valence-band top and 0.20 eV below the conduction-band bottom. It takes more than one electron at once (negative U), and there the charge −1 lies 0.25 eV higher. (−2/−3) lies 2.29 eV above the valence-band top and 0.05 eV below the conduction-band bottom. (−3/−4) lies 2.30 eV above the valence-band top and 0.05 eV below the conduction-band bottom.", "Counting from the valence-band top, the study from r²SCAN's energies, in the same gap, has (+2/+1) at 1.00 eV; (+1/0) at 1.09 eV; (0/−3) at 2.08 eV.", "At a charge of −4, its 4 nearest P (at first 2.52 Å away) move about 0.2 Å inwards. At a charge of −3, with one unpaired electron and 74% of the atoms' spin on two P, its 4 nearest P (at first 2.52 Å away) move about 0.15 Å inwards. At a charge of −2, one P atom nearby moves 2.1 Å, into the empty site, and then has 2 P at 2.22 to 2.25 Å and 1 Mg at 2.68 Å. At a charge of 0, one P atom nearby moves 2.6 Å, into the empty site, and then has 3 P at 2.23 to 2.29 Å. At a charge of +1, with one unpaired electron and 50% of the atoms' spin on one Si, one P atom nearby moves 2.6 Å, into the empty site, and then has 3 P at 2.23 to 2.27 Å.", "At a charge of +4 at least one starting structure didn't settle, or rearranged the whole cell, and is left out. At a charge of −2 or above, the vacancy's holes can bond the anions around it in many ways. So further starting structures brought those anions together, or moved one towards the empty site. The most promising new structures, if any, were also relaxed in r²SCAN, and count where it finds them clearly lower. A still lower one isn't ruled out. That near the conduction-band bottom, and at so high a charge, (0/−2), (−2/−3) and (−3/−4) may not lie in the gap at all, given the error of the correction for the cell's size.", "At a charge of −2, 0 and +1 it has in effect become P on Sn's site beside a vacancy of P. No barrier to that change was calculated, so a plain vacancy may persist, with other levels. Only the nearest neighbours are listed, so longer bonds may be left out.", "The study in r²SCAN has these doubts, which the hybrid hasn't tested. With the Fermi level at the conduction-band bottom, Mg on Sn's site and a distant vacancy of Mg together cost 2.6 eV less, so there this vacancy may turn into such a pair. With the Fermi level at the conduction-band bottom, Si on Sn's site and a distant vacancy of Si together cost 1.0 eV less, so there this vacancy may turn into such a pair.", "The charges +1 and −3 are stable by 0.02 eV at most, which is within this method's error, so they may not all be stable."]}, "run_times": {"this_property": ["Our DFT code, r²SCAN single point (8 atoms, 4×4×4 k-mesh): 6 s on 4 vCPUs (AMD EPYC).", "Our DFT code, HSE06 single point with band energies (8 atoms, 4×4×4 k-mesh, bands at 2 k-points): 41 s on 16 vCPUs (AMD EPYC).", "Our DFT code, r²SCAN single point with band energies (8 atoms, 5×5×5 k-mesh, bands at 4 k-points): 9 s on 4 vCPUs (AMD EPYC).", "Our DFT code, r²SCAN DFPT Γ-point phonons, permittivity and Born charges with their ground state (8 atoms, 75 k-points, further k-points of its own for the field's response): 23 s on 16 vCPUs (AMD EPYC).", "pydefect, finite-size charge corrections, 65 runs: 2 to 4 s each on 4 vCPUs (AMD EPYC), summing to 2.6 min.", "Its runs, timed or not, include those on the perfect crystal, and the semilocal search for the defect's structures."]}}